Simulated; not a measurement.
{"formula": "Pu", "space_group": "P2_1/m", "property": "magnetic ground state among collinear orders", "method": {"name": "r²SCAN", "program": "dft", "known_error": "On compounds of Ce, Yb and the actinides in our tests, it told rightly whether a magnet has a net moment or is an antiferromagnet in 29 of 41, and gave moments to 30 of 43 that have no magnetic order."}, "notes": ["The moments are spins alone, and a site's is that within a sphere whose radius is about 0.4 of its atom's shortest bond.", "A label such as Pu7 counts that element's sites, in the structure's order.", "The values with spin–orbit coupling rest on a further run, with no atom moved and the spins started along c. All the others leave it out. A small change in an actinide's spin doesn't show that the coupling matters little.", "A partly filled 5f shell has several states in r²SCAN, and a calculation can end in one that is up to 0.1 eV per atom above the lowest, with another gap and another ranking of the magnetic orders. In our tests, r²SCAN's volumes for metals with moments on plutonium ran from 6% too small to 10% too large.", "The moments on plutonium are the spins alone, without the orbital moment, which opposes the spin and is usually as large or larger. The real moments on plutonium, and their order, may be quite different, and in many such metals they vanish. With five 5f electrons plutonium's real moment is about 1 μB at most, and with six it is zero, so a larger spin here doesn't mean a larger real moment.", "DFT can miss strong correlation in the 5f bands of plutonium, so the real states at the Fermi level may be quite different.", "r²SCAN can give a metal moments that are too large, or that the real one lacks, and can choose the wrong order."], "caution": "Some of these results are doubtful; see the notes after them.", "values": {"magnetic_order": "antiferromagnetic", "kind_of_order_is_decided_in_this_method": true, "net_moment_μB_per_formula_unit": 0.0, "site_moments_μB": {"Pu7": [4.97, -4.97], "Pu5": [4.88, -4.88], "Pu4": [4.85, -4.85], "Pu3": [4.94, -4.94], "Pu2": [4.93, -4.93], "Pu8": [4.84, -4.84], "Pu1": [4.92, -4.92], "Pu6": [4.88, -4.88]}, "with_spin_orbit": {"sizes_of_spin_moments_μB": {"Pu": 4.61}}, "without_it_on_the_same_k_points": {"sizes_of_spin_moments_μB": {"Pu": {"from": 4.84, "to": 4.97}}}, "list_of_orders": [{"order": "the ground state's order (spins opposed in all of the Pu1–Pu4 pairs at 3.20 Å, all of the Pu5–Pu8 pairs at 3.21 Å, none of the Pu1–Pu2 pairs at 3.21 Å and none of the Pu4–Pu5 pairs at 3.23 Å)", "energy_meV_per_magnetic_atom": -200}, {"order": "spins opposed in all of the Pu1–Pu4 pairs at 3.20 Å, all of the Pu5–Pu8 pairs at 3.21 Å, all of the Pu1–Pu2 pairs at 3.21 Å and all of the Pu4–Pu5 pairs at 3.23 Å", "energy_meV_per_magnetic_atom": -200}, {"order": "spins opposed in none of the Pu1–Pu4 pairs at 3.20 Å, none of the Pu5–Pu8 pairs at 3.21 Å, all of the Pu1–Pu2 pairs at 3.21 Å and all of the Pu4–Pu5 pairs at 3.23 Å", "energy_meV_per_magnetic_atom": -196}, {"order": "parallel spins", "energy_meV_per_magnetic_atom": 0}]}, "structure": {"cell": {"a": 6.382, "b": 4.72, "c": 13.307, "beta": 103.68}, "sites": [["Pu", "2e", -0.2218, 0.25, 0.3119], ["Pu", "2e", 0.0333, 0.25, 0.8091], ["Pu", "2e", 0.1542, 0.25, 0.0636], ["Pu", "2e", 0.4084, 0.25, 0.5629], ["Pu", "2e", 0.2774, 0.25, 0.3127], ["Pu", "2e", 0.6514, 0.25, 0.064], ["Pu", "2e", 0.5363, 0.25, 0.8145], ["Pu", "2e", 0.9032, 0.25, 0.5597]], "relaxed_in": "r²SCAN", "starting_structure": "a measured one from the Crystallography Open Database"}, "ground_state": {"method": "r²SCAN", "program": "dft", "energy_above_hull_meV_per_atom": 0}, "notes_on_the_results": {"notes": ["By their coarse meshes of k-points, the list's energies can be several meV off.", "The crystal's relaxation moved far from the starting structure.", "Its volume ends 21% larger and its cell's c ends 21% longer than in the measured structure from which it began, which is beyond the usual error.", "The crystal's structure is within 0.1 Å of space group I4/mmm.", "Spins are parallel out to 3.17 Å, and opposed in all of the Pu2–Pu7 pairs at 3.19 Å and in none of the Pu1–Pu5 pairs at 3.20 Å.", "This is the lowest state found from 18 collinear starts. The list's distances and energies, per Pu, are from rougher runs with fewer k-points, on one structure from earlier in the search, far from the final one. With the two compared states relaxed and with the full k-points, this state lies 186 meV per Pu below the state that parallel spins led to. Some spins of a parallel start turned over by themselves, so there is no relaxed parallel state to compare with. The list leaves out further states, from −196 up."]}}